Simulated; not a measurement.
{"formula": "TiCo2", "space_group": "P6_3/mmc", "property": "orbital make-up of the electronic states", "method": {"name": "r²SCAN, with Löwdin's projections of the states", "program": "our DFT code", "known_error": "In our tests on 61 crystals, our DFT code and VASP agreed within 0.05 eV on a centre and 1 point on a share nine times in ten, but another choice of orbitals often changes a share by 10 to 60% of itself, and typically moves a centre by 0.1 eV, or by 0.3 for an early metal's d and 0.7 for a metal's p."}, "notes": ["Our DFT code projects the states on free atoms' orbitals, made orthogonal by Löwdin's method, and our own script averages over energy, so counts and shares are approximate.", "A shell's centre is the mean energy of the middle 80% of its filled states, over all its element's atoms, and its marks are the means around their 10% and 90% points. Its count includes its share of the bonds, so a formally empty shell has one too.", "Energies are from the Fermi level, and states are counted down to −12 eV, or −17 for Ti 3d. A shell may have gaps between its marks, so its centre is a mean and needn't be a level. Weight in a distant band can pull a mark far out, and the centre too.", "Densities of states are of both spins, and are converged to about 5%, except beside narrow peaks and in dips. Those at the Fermi level are averaged over about 0.1 eV, so beside a steep edge they take in its tail.", "The rest of the states lies in shells that aren't named, such as most elements' outer s, or in no orbital, as between the atoms. Most metals' empty p shells aren't projected on, so their neighbours' counts and shares take in part of that weight.", "The remaining notes are on the crystal's structure and ground state.", "A crystal with this formula and space group has been made, but this one began from another, predicted structure, and needn't have the same arrangement of atoms.", "r²SCAN puts the magnetic metals Cr, Fe and Co too low in energy beside many of their compounds, so one that has been made can seem unstable, most of all where that element is among its competing phases.", "r²SCAN can give a metal moments that are too large, or that the real one lacks, and can choose the wrong order."], "values": {"filled_shells": {"Ti 3d": {"electrons_per_atom": 2.9, "centre_eV": -2.19, "lower_mark_eV": -4.5, "upper_mark_eV": -0.3}, "Co 3d": {"electrons_per_atom": 7.8, "centre_eV": -2.85, "lower_mark_eV": -4.6, "upper_mark_eV": -1.0}}, "states_at_the_fermi_level_per_eV_per_atom": 1.09, "mean_states_per_eV_per_atom_in_ranges_from_the_fermi_level": {"−1.5 to 0 eV": 0.79, "−0.3 to 0 eV": 1.1, "0 to 0.3 eV": 1.14, "0 to 1.5 eV": 1.43}, "shares_at_the_fermi_level_percent": {"Co 3d": 54, "Ti 3d": 36, "the rest": 11}, "states_at_the_fermi_level_per_eV_per_atom_of_its_element": {"Ti 3d": 1.17, "Co 3d": 0.88}}, "structure": {"cell": {"a": 4.738, "c": 7.679}, "sites": [["Ti", "4f", "1/3", "2/3", 0.0606], ["Co", "2a", 0, 0, 0], ["Co", "6h", 0.83, 0.66, 0.25]], "relaxed_in": "r²SCAN", "starting_structure": "a calculated one from the Open Quantum Materials Database"}, "ground_state": {"method": "r²SCAN", "program": "our DFT code", "energy_above_hull_meV_per_atom": 50, "magnetic_order": "ferrimagnetic"}, "notes_on_the_results": {"notes": ["Within 1.5 eV of the Fermi level the density of states, per eV and atom and averaged over about 0.1 eV, is highest (1.89) at +1.05 eV. It stays above half of that from −0.42 to +1.48 eV. Within 1.5 eV of the Fermi level it is lowest (0.55) at −0.95 eV."]}, "run_times": {"this_property": ["Our DFT code, r²SCAN single point with density of states (12 atoms, 405 k-points, 2,304-point k-mesh for the density of states, spin-polarised): 85 s on 16 vCPUs (Intel Xeon)."]}}